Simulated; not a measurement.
{"formula": "Ga4TiO8", "space_group": "C2/m", "property": "phonon spectrum", "method": {"name": "harmonic phonons by finite displacements in r²SCAN", "program": "The DFT code for the forces and phonopy 4.13 for the interpolation, with our own scripts for the force constants and sums", "known_error": "In our tests of r²SCAN on insulators without moments, the highest optical frequency at Γ, without any longitudinal shift, was typically 1.3% from the measured one (91 crystals) and the entropy at 298 K 1.2% (62), with nine in ten within about 6 and 4%, but one soft polar mode was 30% too low."}, "notes": ["The force constants are from frozen waves at 14 distinct wavevectors, on a superlattice that is at least 12 Å across.", "The LO–TO splitting is from Born charges and ε∞ found by perturbation theory with r²SCAN.", "The sums over the modes are given whether or not the crystal survives to each temperature, and leave out anharmonicity and thermal expansion.", "An instability between the calculated wavevectors could be missed, as could a weak one to a uniform strain.", "The Debye temperature is that of a Debye spectrum with the same mean frequency, and can lie far from the usual one, which rests on the sound waves.", "The dispersion's lines are in the reciprocal axes of the conventional cell, and run from Γ up to the wave that doubles the primitive cell. A point with * is interpolated, which is least sure for the lowest branches, and can make a real mode imaginary. At ζ = 0 the longitudinal modes have their shift for that direction.", "Wavevectors q are in the reciprocal axes of the conventional cell.", "The remaining notes are on the crystal's structure and ground state.", "The gap in r²SCAN is typically 20 to 30% too narrow, by our tests."], "structure": {"cell": {"a": 12.234, "b": 3.023, "c": 9.495, "beta": 124.29}, "sites": [["Ga", "4i", 0.2402, 0, 0.6362], ["Ga", "4i", 0.4642, 0, 0.2877], ["Ti", "2a", 0, 0, 0], ["O", "4i", 0.1076, 0, 0.6891], ["O", "4i", 0.1657, 0, 0.2202], ["O", "4i", 0.3547, 0, 0.5406], ["O", "4i", 0.4428, 0, 0.0794]], "relaxed_in": "r²SCAN", "starting_structure": "a calculated one from the Materials Project"}, "values": {"has_imaginary_modes": false, "highest_frequency_cm-1": 813, "optical_frequencies_at_gamma_cm-1": [68, 107, 142, 149, 151, 158, 159, 208, 219, 225, 252, 262, 263, 283, 308, 328, 329, 350, 390, 408, 419, 430, 456, 457, 491, 509, 516, 596, 605, 647, 680, 682, 713, 733, 749, 805], "frequencies_at_zone_boundary_cm-1": {"q = (0, 0, 1/2)": [57, 74, 74, 86, 86, 141, 147, 147, 158, 163, 190, 207, 244, 248, 269, 275, 294, 305, 319, 350, 380, 399, 409, 433, 443, 447, 463, 499, 503, 572, 607, 648, 679, 682, 693, 723, 732, 802, 813], "q = (1, 0, 1/2)": [60, 61, 98, 105, 108, 117, 143, 149, 159, 161, 195, 198, 257, 258, 262, 268, 279, 308, 317, 327, 350, 397, 397, 409, 435, 467, 490, 503, 508, 542, 605, 615, 680, 682, 718, 721, 745, 770, 800], "q = (1, 0, 0)": [62, 75, 103, 107, 108, 118, 134, 134, 154, 187, 201, 207, 241, 254, 268, 270, 295, 304, 320, 331, 350, 397, 401, 409, 448, 476, 497, 498, 502, 533, 605, 623, 680, 682, 710, 712, 735, 796, 800], "q = (1/2, 1/2, 0)": [92, 147, 152, 161, 164, 175, 179, 188, 199, 204, 225, 250, 258, 290, 320, 328, 333, 348, 352, 364, 385, 389, 430, 463, 471, 473, 502, 527, 572, 572, 626, 640, 661, 662, 666, 690, 711, 755, 765], "q = (1/2, 1/2, 1/2)": [92, 145, 154, 162, 164, 171, 182, 196, 199, 212, 225, 240, 259, 290, 322, 327, 328, 340, 346, 368, 389, 395, 432, 456, 468, 477, 496, 541, 574, 574, 616, 645, 656, 668, 669, 676, 720, 757, 761]}, "dispersion_cm-1": {"(ζ, 0, 0)": {"ζ = 0": [0, 0, 0, 68, 107, 142, 149, 151, 158, 159, 219, 225, 226, 252, 263, 283, 290, 308, 328, 329, 350, 391, 408, 426, 430, 457, 475, 491, 509, 596, 599, 647, 680, 682, 713, 729, 749, 764, 805], "ζ = 1/2": [54, 58, 76, 96, 104, 113, 138, 141, 152, 168, 208, 237, 246, 256, 262, 265, 298, 306, 311, 333, 350, 389, 409, 419, 432, 460, 490, 494, 506, 574, 601, 636, 680, 682, 715, 726, 730, 781, 805], "ζ = 1": [62, 75, 103, 107, 108, 118, 134, 134, 154, 187, 201, 207, 241, 254, 268, 270, 295, 304, 320, 331, 350, 397, 401, 409, 448, 476, 497, 498, 502, 533, 605, 623, 680, 682, 710, 712, 735, 796, 800]}, "(0, ζ, 0)": {"ζ = 0": [0, 0, 0, 107, 133, 144, 149, 151, 158, 159, 208, 219, 225, 252, 261, 283, 286, 328, 329, 350, 390, 408, 419, 430, 456, 457, 459, 509, 516, 575, 596, 605, 647, 680, 713, 733, 749, 771, 805], "ζ = 1/2": [92, 146, 150, 157, 165, 180, 180, 189, 199, 206, 229, 249, 258, 292, 320, 320, 328, 348, 351, 366, 381, 395, 432, 464, 467, 472, 497, 535, 574, 575, 628, 635, 657, 664, 673, 674, 721, 754, 764], "ζ = 1": [62, 75, 103, 107, 108, 118, 134, 134, 154, 187, 201, 207, 241, 254, 268, 270, 295, 304, 320, 331, 350, 397, 401, 409, 448, 476, 497, 498, 502, 533, 605, 623, 680, 682, 710, 712, 735, 796, 800]}, "(0, 0, ζ)": {"ζ = 0": [0, 0, 0, 68, 107, 142, 149, 153, 158, 159, 214, 225, 227, 252, 263, 283, 289, 308, 329, 350, 368, 402, 408, 430, 442, 457, 459, 491, 509, 587, 596, 647, 680, 682, 690, 714, 749, 804, 805], "ζ = 1/4*": [37, 39, 68, 80, 100, 121, 143, 154, 154, 175, 201, 220, 233, 254, 266, 271, 302, 307, 318, 350, 378, 397, 408, 430, 444, 451, 462, 494, 507, 579, 602, 647, 680, 682, 691, 717, 742, 803, 809], "ζ = 1/2": [57, 74, 74, 86, 86, 141, 147, 147, 158, 163, 190, 207, 244, 248, 269, 275, 294, 305, 319, 350, 380, 399, 409, 433, 443, 447, 463, 499, 503, 572, 607, 648, 679, 682, 693, 723, 732, 802, 813]}}, "density_of_states": {"bin_width_cm-1": 50, "percent_of_modes": [0, 3, 8, 12, 9, 9, 8, 8, 8, 5, 5, 3, 6, 6, 5, 5, 0]}, "mean_frequency_cm-1": 393, "mean_frequency_by_element_cm-1": {"Ga": 244, "Ti": 298, "O": 480}, "debye_temperature_of_the_mean_frequency_K": 754, "widest_gap_cm-1": 0, "zero_point_energy_meV_per_atom": 73.1, "vibrational_free_energy_meV_per_atom": {"50 K": 73, "100 K": 72, "200 K": 65, "298 K": 51, "600 K": -27, "1000 K": -185}, "vibrational_entropy_J_per_K_mol_atoms": {"50 K": 0.7, "100 K": 3.5, "200 K": 10.5, "298 K": 17.0, "600 K": 31.6, "1000 K": 43.6}, "isochoric_heat_capacity_J_per_K_mol_atoms": {"50 K": 1.9, "100 K": 6.6, "200 K": 14.0, "298 K": 18.2, "600 K": 22.8, "1000 K": 24.1}, "isochoric_specific_heat_at_298_K_J_per_g_K": 0.522, "mean_on_site_force_constant_N_per_m": {"Ga": 323, "Ti": 324, "O": 251}, "rms_displacement_along_one_axis_at_298_K_Å": {"Ga": 0.063, "Ti": 0.076, "O": 0.074}, "rms_displacement_along_one_axis_at_0_K_Å": {"Ga": 0.036, "Ti": 0.042, "O": 0.053}, "rms_displacement_by_axis_at_298_K_Å": {"Ga": {"a": 0.064, "b": 0.058, "c": 0.065}, "Ti": {"a": 0.09, "b": 0.075, "c": 0.077}, "O": {"a": 0.076, "b": 0.067, "c": 0.077}}}, "ground_state": {"method": "r²SCAN", "program": "dft", "energy_above_hull_meV_per_atom": 5, "magnetic_order": "none"}, "notes_on_the_results": {"notes": ["The optical frequencies at Γ are without the shift of the longitudinal modes, which takes none above the highest.", "The zone's boundary is listed only where a wave doubles the cell. The softest mode there has 77% of its kinetic energy on Ti and 15% on Ga, and moves the atoms mostly along b. Ti moves furthest.", "The spectrum has no gap wider than 6 cm⁻¹."]}, "run_times": {"this_property": ["r²SCAN single point (13 atoms, 192 k-points): 24 s on 4 vCPUs (AMD EPYC).", "r²SCAN single point, 238 runs: from 8 s (13 atoms, 192 k-points) to 80 s (52 atoms, 48 k-points) on 16 vCPUs (AMD EPYC), summing to 2.2 h.", "r²SCAN DFPT permittivity and Born charges with their ground state (13 atoms, 81 k-points, further k-points of its own for the field's response): 17 s on 16 vCPUs (AMD EPYC).", "phonopy, phonon spectrum and thermal properties from given force constants (13 atoms): 6 s on 4 vCPUs (AMD EPYC).", "phonopy, phonon density of states from given force constants (13 atoms): 4 s on 4 vCPUs (AMD EPYC).", "phonopy, phonon dispersion from given force constants (13 atoms): 2 s on 4 vCPUs (AMD EPYC).", "Together these used 35 vCPU-hours."]}}